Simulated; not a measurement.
{"formula": "CuAlSe2", "space_group": "I-42d", "property": "the band gap in LAK, TASK, mTASK or HLE17, semilocal stand-ins for a hybrid", "method": {"name": "a meta-GGA made for gaps, starting from the crystal as relaxed in r²SCAN", "program": "VASP 6.6.1", "settings": {"functional": "mTASK"}, "run_in": "mTASK", "in_general": "Each meta-GGA is self-consistent on the ground state's structure and magnetic order, without spin–orbit coupling. In our tests against measured gaps, mean errors for s–p semiconductors and wide-gap insulators were: TASK +0.1 and −0.5 eV, mTASK +0.4 and +0.5, LAK −0.2 and −2.4, HLE17 −0.3 and −1.7, and r²SCAN −0.6 and −2.5. All were low for oxides with empty d shells, and TASK averaged −0.7 in oxides and fluorides. VASP gives the levels, and our own scripts find the band edges. Any check in GPAW calls Libxc through a wrapper of our own for LAK and HLE17, and makes some of its PAW files afresh."}, "structure": {"cell": {"a": 5.595, "c": 11.049}, "sites": [["Cu", "4a", 0, 0, 0], ["Al", "4b", 0, 0, 0.5], ["Se", "8d", 0.2526, 0.25, 0.125]], "relaxed_in": "r²SCAN", "starting_structure": "a measured one from the Crystallography Open Database"}, "values": {"band_gap_in_mTASK_in_eV": 2.54, "excess_of_the_least_direct_gap_over_the_band_gap_in_mTASK_in_eV": 0}, "notes_on_the_results": {"notes": ["Band gap in mTASK, by VASP, on the structure that r²SCAN gave: 2.54 eV, direct, at Γ.", "Band gap in r²SCAN itself, by our DFT code in the ground state: 1.50 eV, direct, at Γ."]}, "run_times": {"this_calculation": ["VASP, mTASK ground state and band-edge search (8 atoms, 75 k-points): 81 s on 16 vCPUs (Intel Xeon)."]}}